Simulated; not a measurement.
{"formula": "Hf2RhSi2", "space_group": "P4/mbm", "property": "optical response and colour of a metal", "method": {"name": "r²SCAN", "program": "dft", "known_error": "In our tests on 21 metals, its reflectance near 633 nm missed the measured one by 4 percentage points in the median, but by 19 to 28 in copper, TiN and AuAl₂, and in an earlier test by 38 in VN."}, "notes": ["The spectrum is that of independent particles, without local fields or spin–orbit coupling. The free electrons' damping isn't calculated, but taken as 0.1 eV. The transitions between bands are smeared by 0.1 eV, and their lifetimes, which would smooth peaks and dips, are left out.", "A reflectance is a flat surface's at normal incidence, and the colour is that of its mirror reflection in daylight. They and ε are means over polarisations. The film is free-standing and has that mean ε, and the sunlight is AM1.5G. The sphere is far smaller than the wavelength, and a value for a range is a mean over photon energy.", "The lowest plasmon is taken as the first energy at which ε₁ rises through zero with an ε₂ under 2, or under 5 if that zero is sharp. The strongest peak of energy loss can lie far higher. Over 8 eV ε₁ often grazes zero, so the plasmon can be many eV wide, and another zero could have counted. Its energy hasn't been tested against measurement."], "values": {"unscreened_plasma_energy_of_free_electrons_eV": 2.37, "least_unscreened_plasma_energy_over_polarisations_eV": 1.66, "polarisation_of_plasmon_and_onset": "along c", "lowest_plasmon_eV": 19.69, "interband_onset_eV": null, "reflectance_percent": {"450 nm": 50, "550 nm": 47, "633 nm": 52, "650 nm": 52}, "permittivity_at_633_nm": {"ε1": 13, "ε2": 24}, "interband_ε2": {"0.5 eV": 7.0, "0.75 eV": 15, "1 eV": 18, "1.25 eV": 20, "1.5 eV": 21, "2 eV": 23, "3 eV": 20, "5 eV": 11}, "colour_CIELAB": {"L*": 75, "a*": 3, "b*": -1, "C*": 3}, "sunlight_absorbed_by_an_opaque_piece_percent": 50, "daylight_through_a_10_nm_film_percent": 21, "width_of_hyperbolic_range_eV": 0.03, "absorption_of_a_small_sphere_in_water_um2_per_um3": {"400 to 700 nm": 10, "700 to 1350 nm": 3.5}, "mean_interband_ε2_from_800_to_2500_nm": 17}, "structure": {"cell": {"a": 6.253, "c": 4.131}, "sites": [["Hf", "4g", 0.1687, 0.6687, 0], ["Rh", "2b", 0, 0, 0.5], ["Si", "4h", 0.364, 0.864, 0.5]], "relaxed_in": "r²SCAN", "starting_structure": "a calculated one from the Alexandria database"}, "ground_state": {"method": "r²SCAN", "program": "dft", "energy_above_hull_meV_per_atom": 6, "magnetic_order": "none"}, "notes_on_the_results": {"notes": ["The free electrons' plasma energy is 2.37 eV (1.7 across c and 3.4 along c). The plasmon is given for light polarised along c, where the crystal conducts best. That polarisation's ε₁ first rises through zero at 0.59 eV, but with an ε₂ of 19 that is too damped to count as a plasmon. The lowest zero that is sharp, or has little loss, is the plasmon at 19.69 eV.", "Up to 8 eV, the mean ε₂ of the transitions between bands has local peaks of 23 at 1.4 eV, 24 at 1.9 eV and 23 at 2.8 eV. For light polarised along c, the ε₂ of the transitions between bands is already over 1 at 0.3 eV, the lowest energy that is looked at, so no onset is given. A clear window, in which it stays under 1 just above the plasmon, is looked for only where the plasmon lies under 5 eV.", "At 633 nm, depending on the polarisation, it reflects 54% across c and 49% along c, a contrast of 5 points.", "The absorption of a small sphere of it in water has no strong, clear peak between 0.5 and 5 eV, but rises to 42 μm² per μm³ by 5 eV. The sphere's plasmon needs ε₁ near −3.5 and a small ε₂.", "From 3.79 eV to 4.80 eV, ε₁ is negative for one polarisation and positive for another, and that is the widest of several such stretches. But to count as hyperbolic it has to be larger in size than ε₂ in both, and no such range is 0.05 eV wide. Within that stretch it comes nearest at 4.28 eV, where ε is −2.7 + 12i across c and 4.5 + 10i along c."]}, "run_times": {"this_property": ["r²SCAN single point with independent-particle optics (10 atoms, 350 k-points, 175-point k-mesh for the optics, 157 bands, k·p interpolation between the k-points): 80 s on 4 vCPUs (AMD EPYC)."]}}